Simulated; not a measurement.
{"formula": "Rb2Hg7", "space_group": "P-3m1", "property": "relaxed structure and formation energy", "method": {"name": "r²SCAN", "program": "dft", "known_error": "On alloys and other crystals with few anions or none in our tests, it missed measured formation enthalpies by 0.05 eV per atom and volumes by 1.5% on average. Its competing phases and elements may have used one too. Put on one zero, their energies agreed within 0.13 meV per atom in nine of ten, but about one magnetic run in fifty ended in another state."}, "notes": ["A learned potential took the relaxation's first steps, and DFT finished it. No distortion of lower symmetry was looked for, except any that an order of spins or orbitals brings, so the crystal may be unstable against one.", "The values with spin–orbit coupling rest on a further run, with no atom moved. All the others leave it out.", "The hull is built from a list of measured and predicted phases of these elements, in the same method. Most of those were relaxed by a learned potential and then loosely by DFT, which in a few left the potential's cell as it was.", "The states at the Fermi level are averaged over about 0.1 eV.", "A label such as Hg1 counts that element's sites, in the structure's order.", "The formation energy is relative to bcc Rb and solid Hg.", "Our list of phases has no other structure of this formula, so none was compared."], "structure": {"cell": {"a": 7.043, "c": 6.574}, "sites": [["Rb", "2d", "1/3", "2/3", 0.155], ["Hg", "1a", 0, 0, 0], ["Hg", "6i", 0.1801, 0.8199, 0.6643]], "relaxed_in": "r²SCAN", "before_relaxation": {"source": "a calculated one from the Materials Project", "space_group": "P-3m1", "cell": {"a": 7.084, "c": 6.58}, "sites": [["Rb", "2d", "1/3", "2/3", 0.1543], ["Hg", "1a", 0, 0, 0], ["Hg", "6i", 0.1805, 0.8195, 0.6641]]}}, "values": {"formation_energy_eV_per_atom": -0.249, "energy_above_hull_meV_per_atom": 0, "cohesive_energy_eV_per_atom": 0.77, "band_gap_eV": 0.0, "states_at_fermi_level_per_eV_per_atom": 0.32, "unenhanced_sommerfeld_coefficient_mJ_per_K2_per_mol_of_atoms": 0.75, "density_g_per_cm3": 9.26, "volume_Å3_per_atom": 31.38, "magnetic_order": "none", "formation_energy_with_spin_orbit_eV_per_atom": -0.247, "band_gap_with_spin_orbit_eV": 0.0, "states_at_fermi_level_with_spin_orbit_per_eV_per_atom": 0.34, "dimensions_of_bonding": 3, "is_polar": false, "nearest_neighbours_Å": {"Hg–Hg": 3.08, "Rb–Hg": 3.72}, "neighbours": {"Rb": "15 Hg at 3.72 to 4.19 Å", "Hg1": "6 Hg at 3.11 Å and 6 Rb at 4.19 Å [distorted icosahedron]", "Hg2": "5 Hg (2 at 3.08, 1 at 3.11 and 2 at 3.24 Å) and 4 Rb (2 at 3.72, 1 at 3.73 and 1 at 3.83 Å) [2 more Hg at 3.81 Å]"}, "lowest_mixture_of_other_formulas": [{"formula": "Rb5Hg19", "space_group": "I4/m", "share_of_atoms": 0.889, "formation_energy_eV_per_atom": -0.238, "structure_is_from": "the Materials Project"}, {"formula": "RbHg2", "space_group": "Imma", "share_of_atoms": 0.111, "formation_energy_eV_per_atom": -0.288, "structure_is_from": "the Materials Project"}], "energy_above_that_mixture_meV_per_atom": -5}, "notes_on_the_results": {"notes": ["The relaxed crystal is itself among the listed phases, one from the Materials Project, and the Materials Project or the COD lists a sample in its space group.", "No lower state came from starting with parallel spins."]}, "run_times": {"relaxation_and_ground_state": ["r²SCAN single point, 4 runs (9 atoms): from 10 s (150 k-points, light settings) to 18 s (150 k-points, spin-polarised, light settings) on 4 vCPUs (AMD EPYC), summing to 57 s.", "r²SCAN relaxation, 2 runs (9 atoms): 11 s (162 k-points, 6 steps) and 13 s (384 k-points, 4 steps) on 16 vCPUs (AMD EPYC).", "r²SCAN single point with band energies (9 atoms, 180 k-points, bands at 114 k-points): 9 s on 16 vCPUs (AMD EPYC).", "r²SCAN single point with density of states (9 atoms, 80 k-points, 640-point k-mesh for the density of states): 15 s on 4 vCPUs (AMD EPYC).", "r²SCAN+SOC single point with density of states (9 atoms, 80 k-points, 640-point k-mesh for the density of states): 21 s on 16 vCPUs (AMD EPYC).", "Together these used 19 vCPU-minutes."]}}